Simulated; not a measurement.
{"formula": "Sr2Zn3In4Al", "space_group": "P-4m2", "property": "electric field gradients and quadrupole couplings", "method": {"name": "r²SCAN", "program": "dft", "known_error": "In our tests on 74 crystals, 83 quadrupole couplings of various elements lay typically 10% from the measured ones, and within 25% four times in five, though small ones can be far off."}, "notes": ["The gradients are for atoms at rest. Vzz is the tensor's principal value of largest size. A coupling is the size of eQVzz/h, for the isotope's tabulated quadrupole moment Q (Stone, IAEA, INDC(NDS)-0833, 2021). A site's number counts its element's sites in the structure's order.", "Spin–orbit coupling is left out, which can move the gradients at and beside In. In our tests it moved some heavy elements' by next to nothing, and Bi's in Bi₂Se₃ by over half."], "caution": "Some of these results are doubtful; see the notes after them.", "values": {"sites": {"Sr": {"Vzz_1e21_V_per_m2": 2.25, "asymmetry": 0.24, "isotope": "87Sr", "quadrupole_coupling_size_MHz": 16.6, "highest_NQR_line_MHz": 2.75}, "Zn1": {"Vzz_1e21_V_per_m2": -2.61, "asymmetry": 0.0, "isotope": "67Zn", "quadrupole_coupling_size_MHz": 7.71, "highest_NQR_line_MHz": 2.31}, "Zn2": {"Vzz_1e21_V_per_m2": -2.07, "asymmetry": 0.11, "isotope": "67Zn", "quadrupole_coupling_size_MHz": 6.11, "highest_NQR_line_MHz": 1.83}, "In1": {"Vzz_1e21_V_per_m2": -9.4, "asymmetry": 0.0, "isotope": "115In", "quadrupole_coupling_size_MHz": 176, "highest_NQR_line_MHz": 29.3}, "In2": {"Vzz_1e21_V_per_m2": -8.84, "asymmetry": 0.0, "isotope": "115In", "quadrupole_coupling_size_MHz": 165, "highest_NQR_line_MHz": 27.5}, "In3": {"Vzz_1e21_V_per_m2": -4.34, "asymmetry": 0.84, "isotope": "115In", "quadrupole_coupling_size_MHz": 81.0, "highest_NQR_line_MHz": 12.7}, "Al": {"Vzz_1e21_V_per_m2": -1.52, "asymmetry": 0.0, "Vzz_axis": "along c", "isotope": "27Al", "quadrupole_coupling_size_MHz": 5.38, "highest_NQR_line_MHz": 1.61}}}, "structure": {"cell": {"a": 4.507, "c": 11.812}, "sites": [["Sr", "2g", 0, 0.5, 0.2498], ["Zn", "1a", 0, 0, 0], ["Zn", "2g", 0, 0.5, 0.6395], ["In", "1c", 0.5, 0.5, 0.5], ["In", "1d", 0, 0, 0.5], ["In", "2g", 0, 0.5, 0.8636], ["Al", "1b", 0.5, 0.5, 0]], "relaxed_in": "r²SCAN", "starting_structure": "a calculated one from the Alexandria database"}, "ground_state": {"method": "r²SCAN", "program": "dft", "energy_above_hull_meV_per_atom": 35, "magnetic_order": "none"}, "notes_on_the_results": {"notes": ["By Löwdin's projections, Al's p orbital along the axis of Vzz holds 0.78 electrons, and the two across it 0.74 each on average. These counts move charge from anions to cations, so they compare only between sites with like neighbours, and to about 0.03 electron. In our tests an imbalance of under 0.2 electron followed the gradient poorly.", "At Sr, Zn1, Zn2, In1, In2 and In3, a coarser mesh of k-points may change the gradient by up to a quarter, or by 0.04 × 10²¹ V/m² where it is small.", "Where the asymmetry is near 1, Vzz's sign and axis say little."]}, "run_times": {"this_property": ["r²SCAN single point with electric field gradients (10 atoms, 1,620 k-points): 23 s on 16 vCPUs (AMD EPYC).", "r²SCAN single point with electric field gradients (10 atoms, 768 k-points): 48 s on 4 vCPUs (AMD EPYC).", "r²SCAN single point (10 atoms, 384 k-points): 41 s on 4 vCPUs (AMD EPYC).", "Together these used 12 vCPU-minutes."]}}